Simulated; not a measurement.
{"formula": "YFe4As2", "space_group": "P4_2/mnm", "property": "relaxed structure and formation energy", "method": {"name": "r²SCAN", "program": "dft", "known_error": "On magnetic metals in our tests, it missed measured formation enthalpies by 0.08 eV per atom and volumes by 2% on average. Its competing phases and elements may have used any of our builds. Put on one zero, their energies agreed within 0.13 meV per atom in nine of ten, but about one magnetic run in fifty ended in another state."}, "notes": ["A learned potential took the relaxation's first steps, and DFT finished it. No distortion of lower symmetry was looked for, except any that an order of spins or orbitals brings, so the crystal may be unstable against one.", "The hull is built from a list of measured and predicted phases of these elements, in the same method. Most of those were relaxed by a learned potential and then loosely by DFT, which in a few left the potential's cell as it was.", "In our tests the cohesive energies of 22 transition metals missed by 0.4 eV per atom on average, and a compound carries its elements' errors in proportion.", "The states at the Fermi level are averaged over about 0.1 eV.", "Our list of phases has no other structure of this formula, so none was compared.", "r²SCAN puts the magnetic metals Cr, Fe and Co too low in energy beside many of their compounds, so one that has been made can seem unstable, most of all where that element is among its competing phases. In our tests, the formation energies of CoSb, Co₂P, Zr₂Co, HfCo₂, FeGe, FeSi and Cr₃Si lay about 0.1 to 0.2 eV per atom above measured ones, but those of Pt's alloys with Cr or Fe (CrPt₃, FePt, FePt₃ and Fe₃Pt) lay about as far below.", "r²SCAN can give a metal moments that are too large, or that the real one lacks, and can choose the wrong order."], "structure": {"cell": {"a": 7.565, "c": 3.724}, "sites": [["Y", "2a", 0, 0, 0], ["Fe", "8i", 0.15, 0.5828, 0], ["As", "4f", 0.2861, 0.2861, 0]], "relaxed_in": "r²SCAN", "before_relaxation": {"source": "a guess, made by putting other elements into another crystal's structure, and relaxing or resizing it with learned potentials", "space_group": "P4_2/mnm", "cell": {"a": 7.56, "c": 3.741}, "sites": [["Y", "2a", 0, 0, 0], ["Fe", "8i", 0.1482, 0.5828, 0], ["As", "4f", 0.2879, 0.2879, 0]]}}, "values": {"formation_energy_eV_per_atom": -0.45, "energy_above_hull_meV_per_atom": 106, "cohesive_energy_eV_per_atom": 4.52, "band_gap_eV": 0.0, "states_at_fermi_level_per_eV_per_atom": 0.43, "unenhanced_sommerfeld_coefficient_mJ_per_K2_per_mol_of_atoms": 1.02, "density_g_per_cm3": 7.2, "volume_Å3_per_atom": 15.22, "magnetic_order": "ferromagnetic", "kind_of_order_is_decided_in_this_method": true, "net_moment_μB_per_formula_unit": 10.58, "dimensions_of_bonding": 3, "is_polar": false, "nearest_neighbours_Å": {"Fe–As": 2.46, "Y–As": 2.95}, "neighbours": {"Y": "6 As (4 at 2.95 and 2 at 3.06 Å) and 12 Fe (8 at 3.30 and 4 at 3.35 Å) [YAs₆ octahedron, angles 78 to 102°]", "Fe": "3 As (2 at 2.46 and 1 at 2.47 Å), 6 Fe (1 at 2.59, 4 at 2.61 and 1 at 2.86 Å) and 3 Y (2 at 3.30 and 1 at 3.35 Å)", "As": "6 Fe (4 at 2.46 and 2 at 2.47 Å) and 3 Y (2 at 2.95 and 1 at 3.06 Å)"}, "shortest_distances_of_other_pairs_Å": {"Y–Y": 3.72}, "lowest_mixture_of_other_formulas": [{"formula": "Fe14As", "space_group": "P-1", "share_of_atoms": 0.494, "formation_energy_eV_per_atom": -0.029, "structure_is_from": "our own calculations"}, {"formula": "YAs", "space_group": "Fm-3m", "share_of_atoms": 0.286, "formation_energy_eV_per_atom": -1.816, "structure_is_from": "the Materials Project"}, {"formula": "FeAs", "space_group": "Pnma", "share_of_atoms": 0.22, "formation_energy_eV_per_atom": -0.105, "structure_is_from": "the Materials Project"}], "energy_above_that_mixture_meV_per_atom": 106}, "notes_on_the_results": {"notes": ["Through its 6 As, Y shares edges with 2 Y and 12 Fe, and corners with 8 Y (Y–As–Y 141°) and 12 Fe. Through its 3 As, Fe shares edges with 3 Y and 1 Fe, and corners with 3 Y and 13 Fe (Fe–As–Fe 64 to 145°).", "The formation energy is relative to hcp Y (ferromagnetic in r²SCAN, unlike the real metal; the moments lower that metal by about 40 meV per Y atom), ferromagnetic bcc Fe and black As (not its usual form).", "The relaxed crystal is itself among the listed phases, one built by analogy with a form of YNi₄As₂."]}, "run_times": {"relaxation_and_ground_state": ["The learned potential PET-OMat, first guess at the structure, which DFT may not use (14 atoms): 10 s on 4 vCPUs (AMD EPYC).", "r²SCAN single point, 3 runs (14 atoms): from 17 s (48 k-points, spin-polarised) to 38 s (216 k-points, spin-polarised, light settings) on 4 vCPUs (Intel Xeon), summing to 74 s.", "r²SCAN single point, 17 runs (spin-polarised): from 11 s (28 atoms, 108 k-points, light settings) to 52 s (28 atoms, 224 k-points) on 16 vCPUs, summing to 5.5 min.", "r²SCAN relaxation, 4 runs (spin-polarised): from 15 s (14 atoms, 180 k-points, 2 steps) to 52 s (28 atoms, 90 k-points, 7 steps) on 16 vCPUs (AMD EPYC), summing to 2.1 min.", "r²SCAN single point (14 atoms, 216 k-points, spin-polarised, light settings): 36 s on 16 vCPUs (Intel Xeon).", "r²SCAN single point with band energies (14 atoms, 400 k-points, bands at 128 k-points, spin-polarised): 28 s on 16 vCPUs (AMD EPYC).", "Together these used 2.4 vCPU-hours."]}}